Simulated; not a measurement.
{"formula": "LuNi7O12", "space_group": "Im-3", "property": "band gap", "method": {"name": "HSE06, without phonons or spin–orbit coupling", "program": "dft", "known_error": "In our tests HSE06 and r²SCAN disagreed on which magnets are half-metals, as on Co₂MnSi and Co₂FeSi, and we have no test of one spin's gap against measurement."}, "notes": ["HSE06 exaggerates a metal's splitting of the spins, and can make a half-metal of one that really has no such gap, or no moments.", "The calculation keeps the crystal's symmetry, so it could miss a gap that needs orbitals or charges to order, or atoms to pair.", "The remaining notes are on the crystal's structure and ground state.", "r²SCAN+U can choose the wrong magnetic order, or give one to a crystal that really has none."], "caution": "The crystal's structure or ground state is in some doubt; see the notes after the results.", "values": {"band_gap_eV": 0.0, "gap_of_one_spin_eV": 3.04, "sizes_of_the_largest_moments_within_atomic_spheres_μB": {"Ni": 1.1}}, "structure": {"cell": {"a": 7.174}, "sites": [["Lu", "2a", 0, 0, 0], ["Ni", "6b", 0, 0.5, 0.5], ["Ni", "8c", 0.25, 0.25, 0.25], ["O", "24g", 0, 0.1735, 0.3056]], "relaxed_in": "r²SCAN+U (U = 2.4 eV on Ni)", "starting_structure": "a calculated one from the Open Quantum Materials Database"}, "ground_state": {"method": "r²SCAN+U", "program": "dft", "energy_above_hull_meV_per_atom": 90, "band_gap_eV": 0.0, "magnetic_order": "ferromagnetic"}, "notes_on_the_results": {"notes": ["It is a half-metal in HSE06: the minority spin has a gap of 3.04 eV, with the Fermi level about 1.4 eV above the gap's lower edge.", "In r²SCAN+U it is a half-metal too.", "The remaining notes are on the crystal's structure and ground state.", "The Ni ions lie on a symmetry axis and, by a rough count from the net moment, may have their d level partly filled, and no run started from a Jahn–Teller distortion that alternates from ion to ion. So r²SCAN+U could have missed a gap that needs such a distortion, or an order of the orbitals or charges.", "The crystal comes out as a metal with its U, which suits insulators: a U favours moments, and an order of charges or orbitals that would open a gap can be missed."]}, "run_times": {"this_property": ["HSE06 single point with band energies, 2 runs (20 atoms, 5×5×5 k-mesh, bands at 7 k-points, spin-polarised): 8.5 to 8.8 min each on 16 vCPUs (AMD EPYC).", "PBEsol+U single point, 6 runs (20 atoms, 3×3×3 k-mesh, spin-polarised): 9 to 23 s each on 4 vCPUs (AMD EPYC), summing to 97 s.", "PBEsol+U search for the lowest filling of the orbitals (20 atoms, 3×3×3 k-mesh, spin-polarised, light settings): 3.0 min on 4 vCPUs (AMD EPYC).", "Together these used 4.9 vCPU-hours."]}}